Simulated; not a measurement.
{"formula": "BaSeS", "space_group": "Cmcm", "property": "band gap under pressure", "method": {"name": "r²SCAN+rVV10, from cells of slightly less and more volume with the shape and atoms relaxed, at 0 K", "program": "dft", "known_error": "In our tests of r²SCAN on nine mostly stiff crystals without moments, the gap's dE/d ln V was on average 1.0 eV from the measured one and its dE/dP 7 meV per GPa, though a soft crystal's error per GPa can be many times that."}, "notes": ["Its molecules, chains or layers are only weakly bound to one another, so the modulus, and any slope per GPa, is rough.", "The remaining notes are on the crystal's structure and ground state.", "The gap in r²SCAN+rVV10 is typically 20 to 30% too narrow, by our tests."], "caution": "Some of these results are doubtful; see the notes after them.", "structure": {"cell": {"a": 4.366, "b": 19.017, "c": 4.361}, "sites": [["Ba", "4c", 0, 0.1399, 0.25], ["Se", "4c", 0, 0.4325, 0.25], ["S", "4c", 0, 0.3127, 0.25]], "relaxed_in": "r²SCAN+rVV10", "starting_structure": "a calculated one from the Alexandria database"}, "values": {"gap_slope_with_pressure_meV_per_GPa": -89.8, "gap_slope_with_log_volume_eV": 2.72, "least_direct_gap_slope_with_log_volume_eV": null, "hydrostatic_bulk_modulus_GPa": 30.3}, "ground_state": {"method": "r²SCAN+rVV10", "program": "dft", "energy_above_hull_meV_per_atom": 55, "band_gap_eV": 1.26, "magnetic_order": "none"}, "notes_on_the_results": {"notes": ["With 2% less and more volume (steps of 0.02 in ln V), and the shape and atoms relaxed, the pressure changes by +0.65 and −0.56 GPa, which is a bulk modulus of 30.3 GPa. Each 1% of volume changes a by 0.24%, b by 0.55% and c by 0.20%.", "The r²SCAN+rVV10 gap changes by −56 meV when squeezed and by +53 meV when stretched, so dE/d ln V is 2.72 eV and dE/dP is −89.8 meV per GPa.", "The least direct gap changes by −44 meV when squeezed and by +34 meV when stretched. Those make no single slope. The squeezed side alone gives a dE/d ln V of 2.22 eV and the stretched side 1.71, and neither counts as a result.", "Its elastic constants didn't settle whether the structure is mechanically stable, and these results are for it with its symmetry kept."]}, "run_times": {"this_property": ["r²SCAN+rVV10 relaxation in a fixed cell, 6 runs (6 atoms, 200 k-points): from 7 s (1 step) to 11 s (4 steps) on 16 vCPUs (AMD EPYC), summing to 54 s.", "r²SCAN+rVV10 single point with band energies, 3 runs (6 atoms, 60 k-points, bands at 42 k-points): 10 s each on 4 vCPUs (AMD EPYC), summing to 30 s.", "Together these used 16 vCPU-minutes."]}}